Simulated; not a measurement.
{"material": "LaGa₂ on 3C-SiC(001)", "family": "contacts to silicon carbide", "design": {"semiconductor": "3C-SiC", "face": "(001)", "contact": "LaGa2"}, "name": "LaGa₂ on 3C-SiC(001)", "semiconductor": "3C-SiC", "semiconductor_face": "(001)", "contact": "LaGa2", "contact_structure": "relaxed from COD 8101139", "contact_space_group": "P6/mmm", "spin": "none, so any magnetic order is left out", "terminating_element": null, "segregated_element": null, "method": "Periodic cells of alternating semiconductor and contact, each with two interfaces and its own orientation of the contact, which takes the strain. The learned potential PET-MAD chose each cell's endings and arrangement. Our DFT code then relaxed all but the semiconductor's middle in r²SCAN (PAW, 480 eV). A barrier joins r²SCAN's Fermi level to the bulk's HSE06 band edges through the electrostatic potential in that middle, with spin–orbit coupling in the valence edge. It and the interface energy are means of the cell's two interfaces. The interface energy is against the bulk semiconductor and the strained contact, whose strain energy is the learned potential's, at the chemical potentials given, which are in the middle of any range that is left free, and against the pure element for any added atoms. That with no reservoir has each cell at the potentials that favour it least, of those that the two crystals allow. A relaxation has settled once its forces are under 0.12 eV/Å and the next step promises under 0.03 eV, or once they are under 0.35 eV/Å and two steps have gained under 0.03 eV.", "check_against_measurements": {"summary": "This method failed its comparison with measurements on such contacts. Against 8 published barriers of cleanly laid or reacted contacts on bare 6H-SiC, it was 0.39 eV off (root mean square), and 0.18 eV too high on average. Seven more, on oxygen-covered 3C-SiC, were 0.71 eV too low. Over all 15, the difference between two contacts was 0.51 eV off, which is worse than the 0.41 eV of predicting none, and had the right sign in only 12 of 23 pairs that differ by 0.2 eV or more. Most compounds, and interface energies, are unchecked. The calculated gaps are 0.11 to 0.14 eV under the measured ones in Hara's thesis (Kyoto University). So these values are this method's, and aren't known to be a real contact's.", "properties": {}}, "notes": ["with one cell, the barrier is that of the arrangement found, and another search could give a different one", "every interface is clean and at 0 K; the search lets the outer 3 to 4 Å of each crystal mix, which for a reactive metal can take up most or all of the contact, as that may be only 11 Å thick", "the search is short and can miss the lowest arrangement, and the barriers have no image lowering or band bending", "the k-mesh is shifted to leave out the zone's centre, so states at a band's very edge aren't sampled; a negative barrier means that the Fermi level lies in the band, and its size is rough", "VASP supplied the band edges' small steps from the k-mesh to the true extrema, and the spin–orbit shift"], "electron_barrier_eV": 0.52, "hole_barrier_eV": 1.7, "hse06_band_gap_eV": 2.22, "interface_energy_J_per_m2": 1.32, "interface_energy_with_no_reservoir_J_per_m2": 1.82, "values_are": "means over the cells", "cells_without_a_result": 0, "barrier_standard_error_eV": 0.27, "barrier_standard_error_is": "from the 0.27 eV by which such a contact's cells usually scatter", "chemical_potentials_against_the_elements_eV": {"Si": -0.36, "C": -0.36, "La": -1.23, "Ga": -0.62}, "cells": [{"contact_face": "(10-10)", "contact_strains_percent": [1.3, -3.0], "area_angstrom2": 37.9, "formula": "C36Ga15La8Si41", "electron_barrier_eV": 0.52, "hole_barrier_eV": 1.7, "interface_energy_J_per_m2": 1.32, "rough_electron_barriers_at_the_semiconductors_upper_and_lower_faces_from_the_field_in_its_middle_eV": [0.38, 0.66], "k_mesh": [4, 4, 1], "largest_force_eV_per_angstrom": 0.111, "relaxation_settled": true, "thickest_mixed_layer_angstrom": 0.0, "contact_atoms": 23, "contact_atoms_over_3.6_angstrom_from_the_semiconductors": 15, "structure_from_the_learned_potential": {"lattice_angstrom": [[6.157, 0.0, 0.0], [0.0, 6.157, 0.0], [1.571, -1.518, 36.581]], "species": ["Ga", "Ga", "La", "La", "Ga", "Ga", "Si", "Si", "Si", "Si", "C", "C", "C", "C", "Si", "Si", "Si", "Si", "C", "C", "C", "C", "Si", "Si", "Si", "Si", "C", "C", "C", "C", "Si", "Si", "Si", "Si", "C", "C", "C", "C", "Si", "Si", "Si", "Si", "C", "C", "C", "C", "Si", "Si", "Si", "Si", "C", "C", "C", "C", "Si", "Si", "Si", "Si", "C", "C", "C", "C", "Si", "Si", "Si", "Si", "C", "C", "C", "C", "Si", "Si", "Si", "Si", "C", "C", "C", "C", "Si", "Si", "Si", "Si", "Si", "Ga", "La", "La", "Ga", "Ga", "Ga", "Ga", "La", "La", "Ga", "Ga", "Ga", "Ga", "La", "La", "Ga", "Ga"], "cartesian_positions_angstrom": [[-0.073, 4.527, -14.516], [3.006, 1.448, -14.516], [0.005, 1.542, -13.26], [3.084, 4.621, -13.26], [0.006, 4.646, -12.07], [3.085, 1.568, -12.07], [4.86, 1.543, -10.35], [1.782, 4.622, -10.35], [4.378, 4.621, -10.351], [1.299, 1.542, -10.351], [4.617, 3.082, -9.266], [4.616, 0.004, -9.265], [1.538, 3.082, -9.266], [1.538, 0.003, -9.265], [3.078, 0.023, -8.172], [6.156, 3.102, -8.172], [-0.001, 6.142, -8.172], [3.078, 3.063, -8.172], [-0.002, 1.543, -7.094], [3.077, 4.621, -7.095], [-0.002, 4.621, -7.072], [3.077, 1.543, -7.073], [4.62, 1.542, -5.99], [4.613, 4.62, -5.99], [1.535, 1.542, -5.99], [1.542, 4.621, -5.99], [1.539, 0.002, -4.9], [1.539, 3.081, -4.901], [4.618, 0.002, -4.9], [4.618, 3.081, -4.901], [3.079, 3.079, -3.81], [3.079, 0.0, -3.81], [6.157, 3.079, -3.81], [6.157, 0.0, -3.81], [3.079, 4.618, -2.721], [3.079, 1.539, -2.721], [6.157, 4.618, -2.721], [6.157, 1.539, -2.721], [4.618, 1.539, -1.633], [4.618, 4.618, -1.633], [1.539, 1.539, -1.633], [1.539, 4.618, -1.633], [4.618, 3.079, -0.544], [4.618, 0.0, -0.544], [1.539, 3.079, -0.544], [1.539, 0.0, -0.544], [0.0, 0.0, 0.544], [0.0, 3.079, 0.544], [3.079, 0.0, 0.544], [3.079, 3.079, 0.544], [0.0, 1.539, 1.633], [0.0, 4.618, 1.633], [3.079, 1.539, 1.633], [3.079, 4.618, 1.633], [1.539, 4.618, 2.721], [1.539, 1.539, 2.721], [4.618, 4.618, 2.721], [4.618, 1.539, 2.721], [1.539, 0.0, 3.81], [1.539, 3.079, 3.81], [4.618, 0.0, 3.81], [4.618, 3.079, 3.81], [3.079, 3.08, 4.898], [3.079, -0.005, 4.897], [6.157, 3.074, 4.9], [6.158, 0.001, 4.9], [3.078, 1.537, 5.979], [0.0, 4.616, 5.986], [3.078, 4.616, 6.001], [6.157, 1.537, 6.004], [1.56, 1.535, 7.078], [4.597, 1.535, 7.079], [4.633, 4.613, 7.081], [1.524, 4.612, 7.082], [4.613, -0.003, 8.175], [1.543, -0.004, 8.175], [4.613, 3.074, 8.176], [1.545, 3.073, 8.177], [6.158, 2.828, 9.247], [3.077, 5.934, 9.257], [6.156, 0.233, 9.253], [3.08, 3.286, 9.264], [3.066, 1.531, 10.938], [6.14, 4.607, 10.958], [0.025, 1.544, 12.104], [3.1, 4.63, 12.159], [3.202, 1.631, 13.365], [0.114, 4.698, 13.386], [4.542, 6.051, 14.612], [1.46, 2.976, 14.611], [4.658, 3.094, 15.847], [1.57, 0.009, 15.849], [1.673, 3.183, 17.096], [4.746, 0.116, 17.097], [-0.071, 4.527, 18.329], [3.005, 1.445, 18.336], [3.119, 4.634, 19.592], [0.04, 1.557, 19.593], [0.137, 4.728, 20.818], [3.215, 1.649, 20.822]]}, "structure_relaxed_in_r2scan": {"lattice_angstrom": [[6.157, 0.0, 0.0], [0.0, 6.157, 0.0], [1.56, -1.522, 36.588]], "species": ["Ga", "Ga", "La", "La", "Ga", "Ga", "Si", "Si", "Si", "Si", "C", "C", "C", "C", "Si", "Si", "Si", "Si", "C", "C", "C", "C", "Si", "Si", "Si", "Si", "C", "C", "C", "C", "Si", "Si", "Si", "Si", "C", "C", "C", "C", "Si", "Si", "Si", "Si", "C", "C", "C", "C", "Si", "Si", "Si", "Si", "C", "C", "C", "C", "Si", "Si", "Si", "Si", "C", "C", "C", "C", "Si", "Si", "Si", "Si", "C", "C", "C", "C", "Si", "Si", "Si", "Si", "C", "C", "C", "C", "Si", "Si", "Si", "Si", "Si", "Ga", "La", "La", "Ga", "Ga", "Ga", "Ga", "La", "La", "Ga", "Ga", "Ga", "Ga", "La", "La", "Ga", "Ga"], "cartesian_positions_angstrom": [[0.029, 4.642, -14.536], [3.11, 1.566, -14.536], [0.0, 1.534, -13.313], [3.076, 4.614, -13.313], [0.005, 4.609, -12.089], [3.083, 1.534, -12.09], [4.838, 1.544, -10.371], [1.759, 4.623, -10.371], [4.408, 4.616, -10.372], [1.33, 1.538, -10.372], [4.619, 3.08, -9.275], [4.619, 0.002, -9.281], [1.54, 3.08, -9.281], [1.54, 0.002, -9.275], [3.081, 0.027, -8.182], [6.159, 3.105, -8.182], [-0.0, 6.131, -8.182], [3.078, 3.053, -8.182], [0.001, 1.54, -7.102], [3.079, 4.618, -7.102], [0.0, 4.618, -7.07], [3.079, 1.54, -7.07], [4.624, 1.539, -5.995], [4.613, 4.618, -5.995], [1.534, 1.539, -5.995], [1.546, 4.618, -5.995], [1.539, -0.0, -4.9], [1.539, 3.078, -4.9], [4.618, -0.0, -4.9], [4.618, 3.078, -4.9], [3.079, 3.079, -3.81], [3.079, 0.0, -3.81], [6.157, 3.079, -3.81], [6.157, 0.0, -3.81], [3.079, 4.618, -2.721], [3.079, 1.539, -2.721], [6.157, 4.618, -2.721], [6.157, 1.539, -2.721], [4.618, 1.539, -1.633], [4.618, 4.618, -1.633], [1.539, 1.539, -1.633], [1.539, 4.618, -1.633], [4.618, 3.079, -0.544], [4.618, 0.0, -0.544], [1.539, 3.079, -0.544], [1.539, 0.0, -0.544], [0.0, 0.0, 0.544], [0.0, 3.079, 0.544], [3.079, 0.0, 0.544], [3.079, 3.079, 0.544], [0.0, 1.539, 1.633], [0.0, 4.618, 1.633], [3.079, 1.539, 1.633], [3.079, 4.618, 1.633], [1.539, 4.618, 2.721], [1.539, 1.539, 2.721], [4.618, 4.618, 2.721], [4.618, 1.539, 2.721], [1.539, 0.0, 3.81], [1.539, 3.079, 3.81], [4.618, 0.0, 3.81], [4.618, 3.079, 3.81], [3.079, 3.087, 4.899], [3.078, -0.005, 4.9], [6.157, 3.076, 4.902], [6.158, 0.008, 4.903], [3.076, 1.541, 5.974], [-0.001, 4.62, 5.987], [3.077, 4.62, 6.009], [6.155, 1.542, 6.012], [1.566, 1.543, 7.083], [4.587, 1.542, 7.083], [4.637, 4.623, 7.09], [1.518, 4.622, 7.091], [4.607, 0.008, 8.19], [1.539, 0.009, 8.185], [4.615, 3.079, 8.182], [1.542, 3.079, 8.19], [6.152, 2.864, 9.281], [3.069, 5.977, 9.282], [6.155, 0.217, 9.28], [3.084, 3.261, 9.279], [3.102, 1.541, 11.0], [6.171, 4.619, 10.986], [0.009, 1.544, 12.153], [3.088, 4.624, 12.196], [3.067, 1.522, 13.404], [-0.012, 4.6, 13.402], [4.68, 6.201, 14.635], [1.566, 3.111, 14.634], [4.626, 3.088, 15.856], [1.563, 0.006, 15.859], [1.507, 3.034, 17.124], [4.588, -0.033, 17.123], [0.066, 4.675, 18.332], [3.143, 1.597, 18.336], [3.1, 4.627, 19.595], [0.02, 1.549, 19.594], [-0.019, 4.59, 20.813], [3.059, 1.512, 20.814]]}}], "notes_on_the_results": {"notes": ["the search could add or remove atoms at the chemical potentials given, as if from a reservoir, and the interface energy includes what that gained; had the two crystals been their only source, with pure elements left over, the same cells would give 1.82 J/m², or less if those elements reacted in turn"]}, "run_times": ["structure search with the learned potential PET-MAD (100 atoms): 504 s on 16 vCPUs (AMD EPYC).", "r²SCAN relaxation in our DFT code (100 atoms): 55 s on 16 vCPUs (Intel Xeon).", "r²SCAN single point in our DFT code (100 atoms): 107 s on 16 vCPUs (AMD EPYC)."]}